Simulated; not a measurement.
{"formula": "V5FeRu2", "space_group": "I4/mmm", "property": "relaxed structure and formation energy", "method": {"name": "r²SCAN", "program": "dft", "known_error": "On magnetic metals in our tests, it missed measured formation enthalpies by 0.08 eV per atom and volumes by 2% on average. Its competing phases and elements may have used any of our builds. Put on one zero, their energies agreed within 0.13 meV per atom in nine of ten, but about one magnetic run in fifty ended in another state."}, "notes": ["A learned potential took the relaxation's first steps, and DFT finished it. No distortion of lower symmetry was looked for, except any that an order of spins or orbitals brings, so the crystal may be unstable against one.", "The hull is built from a list of measured and predicted phases of these elements, in the same method. Most of those were relaxed by a learned potential and then loosely by DFT, which in a few left the potential's cell as it was.", "In our tests the cohesive energies of 22 transition metals missed by 0.4 eV per atom on average, and a compound carries its elements' errors in proportion.", "The states at the Fermi level are averaged over about 0.1 eV.", "A label such as V1 counts that element's sites, in the structure's order.", "The formation energy is relative to bcc V, ferromagnetic bcc Fe and hcp Ru.", "Our list of phases has no other structure of this formula, so none was compared.", "r²SCAN puts the magnetic metals Cr, Fe and Co too low in energy beside many of their compounds, so one that has been made can seem unstable, most of all where that element is among its competing phases. In our tests, the formation energies of CoSb, Co₂P, Zr₂Co, HfCo₂, FeGe, FeSi and Cr₃Si lay about 0.1 to 0.2 eV per atom above measured ones, but those of Pt's alloys with Cr or Fe (CrPt₃, FePt, FePt₃ and Fe₃Pt) lay about as far below.", "r²SCAN can give a metal moments that are too large, or that the real one lacks, and can choose the wrong order."], "values": {"formation_energy_eV_per_atom": -0.258, "energy_above_hull_meV_per_atom": 65, "cohesive_energy_eV_per_atom": 5.33, "band_gap_eV": 0.0, "states_at_fermi_level_per_eV_per_atom": 0.78, "unenhanced_sommerfeld_coefficient_mJ_per_K2_per_mol_of_atoms": 1.85, "density_g_per_cm3": 8.2, "volume_Å3_per_atom": 12.98, "magnetic_order": "ferrimagnetic", "kind_of_order_is_decided_in_this_method": true, "net_moment_μB_per_formula_unit": 1.13, "dimensions_of_bonding": 3, "is_polar": false, "nearest_neighbours_Å": {"V–Fe": 2.54, "V–V": 2.54, "V–Ru": 2.58}, "neighbours": {"V1": "8 V at 2.54 Å, 4 Fe at 2.95 Å and 2 Ru at 2.99 Å", "V2": "8 V (2 at 2.54 and 6 at 2.91 to 3.05 Å), 2 Fe at 2.54 Å and 4 Ru (2 at 2.58 and 2 at 2.59 Å)", "Fe": "12 V (8 at 2.54 and 4 at 2.95 Å) and 2 Ru at 2.97 Å", "Ru": "9 V (4 at 2.58, 4 at 2.59 and 1 at 2.99 Å), 4 Ru at 2.95 Å and 1 Fe at 2.97 Å"}, "lowest_mixture_of_other_formulas": [{"formula": "V5Ru2", "space_group": "C2/m", "share_of_atoms": 0.583, "formation_energy_eV_per_atom": -0.361, "structure_is_by_analogy": true}, {"formula": "V2Ru", "space_group": "I4/mmm", "share_of_atoms": 0.25, "formation_energy_eV_per_atom": -0.374, "structure_is_from": "OQMD"}, {"formula": "VFe3", "space_group": "Immm", "share_of_atoms": 0.167, "formation_energy_eV_per_atom": -0.115, "structure_is_from": "our own calculations"}], "energy_above_that_mixture_meV_per_atom": 65}, "structure": {"cell": {"a": 4.174, "c": 11.923}, "sites": [["V", "2a", 0, 0, 0], ["V", "8g", 0, 0.5, 0.122], ["Fe", "2b", 0, 0, 0.5], ["Ru", "4e", 0, 0, 0.2507]], "relaxed_in": "r²SCAN", "before_relaxation": {"source": "a calculated one from the Alexandria database", "space_group": "I4/mmm", "cell": {"a": 4.175, "c": 11.92}, "sites": [["V", "2a", 0, 0, 0], ["V", "8g", 0, 0.5, 0.1193], ["Fe", "2b", 0, 0, 0.5], ["Ru", "4e", 0, 0, 0.2519]]}}, "run_times": {"relaxation_and_ground_state": ["The learned potential PET-OMat, first guess at the structure, which DFT may not use (8 atoms): 13 s on 4 vCPUs (AMD EPYC).", "r²SCAN single point, 21 runs: from 5 s (8 atoms, 288 k-points, light settings) to 56 s (16 atoms, 144 k-points, spin-polarised, light settings) on 4 vCPUs, summing to 6.5 min.", "r²SCAN single point, 7 runs (16 atoms, spin-polarised): from 6 s (144 k-points, light settings) to 3.4 min (432 k-points) on 16 vCPUs, summing to 5.6 min.", "r²SCAN relaxation, 3 runs (spin-polarised): from 9 s (8 atoms, 400 k-points, 7 steps) to 25 s (16 atoms, 200 k-points, 6 steps) on 16 vCPUs (AMD EPYC), summing to 48 s.", "r²SCAN relaxation (8 atoms, 400 k-points, 6 steps): 31 s on 4 vCPUs (Intel Xeon).", "r²SCAN single point (8 atoms, 256 k-points, spin-polarised, light settings): 37 s on 4 vCPUs (AMD EPYC).", "r²SCAN single point with band energies (8 atoms, 864 k-points, bands at 184 k-points, spin-polarised): 20 s on 16 vCPUs (Intel Xeon).", "Together these used 2.3 vCPU-hours."]}}